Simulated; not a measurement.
{"formula": "CsPtOsO6", "space_group": "Imma", "property": "a calculation that gave no result", "of": {"calculation": "the spins' linear response", "settings": {"transition": "Curie", "functional": "r2SCAN"}}, "method": {"name": "the spins' linear response, for the crystal as relaxed in r²SCAN", "program": "dft"}, "notes": ["The remaining notes are on the crystal's structure and ground state.", "Without a U, r²SCAN can turn an insulating oxide or halide with moments into a metal.", "r²SCAN can give a metal moments that are too large, or that the real one lacks, and can choose the wrong order."], "caution": "The crystal's structure or ground state is in some doubt; see the notes after the results.", "structure": {"cell": {"a": 7.111, "b": 7.249, "c": 10.104}, "sites": [["Cs", "4e", 0, 0.25, 0.6325], ["Pt", "4c", 0.25, 0.25, 0.25], ["Os", "4a", 0, 0, 0], ["O", "4e", 0, 0.25, 0.3323], ["O", "4e", 0, 0.25, 0.9518], ["O", "16j", 0.1864, 0.0445, 0.1264]], "relaxed_in": "r²SCAN", "starting_structure": "a calculated one from the Alexandria database"}, "ground_state": {"method": "r²SCAN", "program": "dft", "energy_above_hull_meV_per_atom": 29, "magnetic_order": "ferromagnetic", "kind_of_order_is_decided_in_this_method": false}, "notes_on_the_results": {"notes": ["The calculation in r²SCAN gave no ordering temperature. On the response's finer mesh some of its spins lose over half of their moment, which makes it another magnetic state, so there are no values.", "The remaining notes are on the crystal's structure and ground state.", "The magnetic order is undecided, since the lowest states are too close to rank with confidence."]}, "run_times": {"this_calculation": ["r²SCAN single point (18 atoms, 4×4×4 k-mesh, spin-polarised, light settings): 22 s on 4 vCPUs (Intel Xeon).", "r²SCAN single point with exchange couplings (18 atoms, 7×7×7 k-mesh, spin-polarised): 79 min on 16 vCPUs (Intel Xeon).", "Together these used 21 vCPU-hours."]}}